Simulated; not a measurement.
{"formula": "Pu3Cl3F5", "space_group": "P-62m", "property": "magnetic ground state among collinear orders", "method": {"name": "r²SCAN", "program": "dft", "known_error": "On compounds of Ce, Yb and the actinides in our tests, it told rightly whether a magnet has a net moment or is an antiferromagnet in 29 of 41, and gave moments to 30 of 43 that have no magnetic order."}, "notes": ["The moments are spins alone, and a site's is that within a sphere whose radius is about 0.4 of its atom's shortest bond.", "The values with spin–orbit coupling rest on a further run, with no atom moved and the spins started along c. All the others leave it out. A small change in an actinide's spin doesn't show that the coupling matters little.", "The polarisation is averaged over about 0.1 eV.", "A partly filled 5f shell has several states in r²SCAN, and a calculation can end in one that is up to 0.1 eV per atom above the lowest, with another gap and another ranking of the magnetic orders. In our tests, r²SCAN's volumes for metals with moments on plutonium ran from 6% too small to 10% too large.", "The moments on plutonium are the spins alone, without the orbital moment, which opposes the spin and is usually as large or larger. The real moments on plutonium, and their order, may be quite different, and in many such metals they vanish. With five 5f electrons plutonium's real moment is about 1 μB at most, and with six it is zero, so a larger spin here doesn't mean a larger real moment.", "Without a U, r²SCAN can turn an insulating oxide or halide with moments into a metal.", "r²SCAN can give a metal moments that are too large, or that the real one lacks, and can choose the wrong order."], "caution": "Some of these results are doubtful; see the notes after them.", "values": {"magnetic_order": "ferromagnetic", "kind_of_order_is_decided_in_this_method": false, "net_moment_μB_per_formula_unit": 16.0, "magnetisation_T": 0.72, "site_moments_μB": {"Pu": 4.7}, "spin_polarisation_at_fermi_level_percent": 100, "whole_band_gap_of_the_insulating_spin_eV": 5.76, "with_spin_orbit": {"sizes_of_spin_moments_μB": {"Pu": 4.54}, "net_spin_moment_μB_per_formula_unit": 15.53}, "without_it_on_the_same_k_points": {"sizes_of_spin_moments_μB": {"Pu": 4.7}, "net_spin_moment_μB_per_formula_unit": 16.0}, "list_of_orders": [{"order": "parallel spins", "energy_meV_per_magnetic_atom": 0}, {"order": "spins opposed in 2/3 of the Pu–Pu pairs at 4.12 Å, none at 4.52 Å, none at 5.50 Å and 2/3 at 7.35 Å", "energy_meV_per_magnetic_atom": 2.5}, {"order": "spins opposed in 1/3 of the Pu–Pu pairs at 4.12 Å, 2/3 at 4.52 Å, none at 5.50 Å and 2/3 at 7.35 Å", "energy_meV_per_magnetic_atom": 2.7}, {"order": "spins opposed in 2/3 of the Pu–Pu pairs at 4.12 Å, 2/3 at 4.52 Å, none at 5.50 Å and 2/3 at 7.35 Å", "energy_meV_per_magnetic_atom": 3.8}]}, "structure": {"cell": {"a": 7.352, "c": 5.504}, "sites": [["Pu", "3f", 0.3546, 0, 0], ["Cl", "3g", 0.3215, 0, 0.5], ["F", "2c", "1/3", "2/3", 0], ["F", "3f", 0.713, 0, 0]], "relaxed_in": "r²SCAN", "starting_structure": "a calculated one from the Alexandria database"}, "ground_state": {"method": "r²SCAN", "program": "dft", "energy_above_hull_meV_per_atom": 87}, "notes_on_the_results": {"notes": ["By their coarse meshes of k-points, the list's energies can be several meV off.", "The magnetic order is undecided, since the lowest states are too close to rank with confidence. One of them has a net moment of 5.3 μB per formula unit, and the values are for another. The pairs that Cl or F bridges at over 140° are Pu–F–Pu at 4.52 Å (141°); and Pu–Cl–Pu at 5.50 Å (170°).", "This is the lowest state found from ten collinear starts. The list's distances and energies, per Pu, are from rougher runs with fewer k-points, on the structure relaxed from parallel spins. With the full k-points, and relaxed only where that promised a gain, the best other state of short period (spins opposed in 2/3 of the pairs at 4.12 Å, 2/3 at 4.52 Å, none at 5.50 Å and 2/3 at 7.35 Å) lies 3.3 meV per Pu higher. An order that turns over less often, as with two layers up and two down, or unevenly, as with one spin in four, lies closer to parallel spins, at +2.2 meV per Pu with the full k-points, but isn't counted as the best other state. At least one more order whose period is longer than the shortest in its direction lies closer too, and isn't counted either. The list leaves out further states, from +8.2 up.", "It is a half-metal, with its gap in the minority spin. DFT can miss strong correlation in the 5f bands of plutonium, so the real states at the Fermi level may be quite different."]}}